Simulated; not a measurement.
{"formula": "SrSiO3", "space_group": "R-3c", "property": "band gap", "method": {"name": "HSE06, without phonons or spin–orbit coupling, but for the values that name the coupling", "program": "dft"}, "notes": ["HSE06's band edges were sought on its k-mesh, at points where the ground state's bands lie at or near their edges, and where its own levels pointed to a narrower gap. So a place that symmetry doesn't fix is usually taken from those bands, and is only rough.", "Coordinates of k are in the reciprocal axes of the conventional cell."], "caution": "The crystal's structure or ground state is in some doubt; see the notes after the results.", "structure": {"cell": {"a": 7.027, "c": 31.053}, "sites": [["Sr", "6b", 0, 0, 0], ["Sr", "12c", 0, 0, 0.1614], ["Si", "18e", 0.253, 0, 0.25], ["O", "18e", 0.7871, 0, 0.25], ["O", "36f", 0.002, 0.3643, 0.2951]], "relaxed_in": "r²SCAN", "starting_structure": "a calculated one from the Open Quantum Materials Database"}, "values": {"band_gap_eV": 6.19, "gap_type": "indirect, but nearly direct", "valence_top_at": "near k = (0.23, 0, 0.64)", "conduction_bottom_at": "Γ", "least_direct_gap_eV": 6.22, "least_direct_gap_at": "Γ", "band_gap_with_spin_orbit_eV": 6.19}, "ground_state": {"method": "r²SCAN", "program": "dft", "energy_above_hull_meV_per_atom": 83, "band_gap_eV": 5.11, "magnetic_order": "none"}, "notes_on_the_results": {"notes": ["At their nearest, the two edges' k-points lie 0.27 Å⁻¹ apart.", "Spin–orbit coupling doesn't change the gap in r²SCAN on this structure, and so is taken not to change HSE06's.", "The remaining notes are on the crystal's structure and ground state.", "The crystal's relaxation began in space group C2/c with 30 atoms in the primitive cell, and ended within 0.03 Å of the higher symmetry of space group R-3c.", "The crystal lies 83 meV per atom above another structure of this formula, a measured one (COD 2006166) in space group C2/c."], "on_the_method": {"known_error": "In our tests on 19 crystals other than halides to which it gave over 6 eV, HSE06 missed the measured gap, mostly an edge of absorption, by 0.65 eV on average, and was usually too narrow."}}, "run_times": {"this_property": ["HSE06 single point with band energies (30 atoms, 15 k-points, bands at 7 k-points): 33 s on 16 vCPUs (AMD EPYC).", "r²SCAN+SOC single point with band energies (30 atoms, 24 k-points, with a search for the band edges over many further k-points): 25 s on 16 vCPUs (AMD EPYC).", "Together these used 15 vCPU-minutes.", "Of these, the runs added for a study of the band edges with spin–orbit coupling (methods run: r²SCAN+SOC) used 6.7 vCPU-minutes.", "A calculation may also rest on runs that weren't added for it."]}}